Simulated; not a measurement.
{"formula": "BiCrF6", "space_group": "R-3", "property": "infrared spectrum", "method": {"name": "r²SCAN+U (U = 1 eV on Cr), from the harmonic vibrations at Γ and the Born charges, with those charges from Berry phases, and with the electronic permittivity in HSE06", "program": "dft", "known_error": "In our tests of r²SCAN on 200 measured infrared and Raman lines of 41 crystals, half of the frequencies were within 1.6% and nine in ten within 7%, soft ones worst, but no intensity was compared with a measurement; none of those tests was on a magnet."}, "notes": ["In our tests HSE06's electronic permittivity was 5% below the measured one in MnO, and 7 to 25% below PBEsol+U's in four oxides.", "By symmetry, the optical modes are 3Ag + 3Eg, seen in Raman spectra alone; and 4Au + 4Eu, seen in infrared spectra alone.", "Only a few kinds of bond are examined in naming a mode's motion, so it may also stretch others.", "The lines are at their harmonic, transverse frequencies. Stability away from Γ wasn't calculated. Intensities are areas, averaged over directions and for a mole of the formula as it's written. A relative one has the largest as 100, and is null where symmetry forbids the line. Brackets give the direction of the field that is absorbed. Only the main shares of the kinetic energy are given.", "The values leave out spin–orbit coupling.", "The remaining notes are on the crystal's structure and ground state.", "In our tests on five chlorides and bromides, the gap in r²SCAN with a U was up to 1.5 eV too narrow. We have tested no fluoride, whose gap may be several eV too narrow.", "With spin–orbit coupling a gap in r²SCAN+U is usually too narrow, so it needn't be nearer the real one than the gap without.", "r²SCAN+U can choose the wrong magnetic order, or give one to a crystal that really has none."], "caution": "The crystal's structure or ground state is in some doubt; see the notes after the results.", "structure": {"cell": {"a": 5.264, "c": 14.64}, "sites": [["Bi", "3a", 0, 0, 0], ["Cr", "3b", 0, 0, 0.5], ["F", "18f", 0.0037, 0.2966, 0.5764]], "relaxed_in": "r²SCAN+U (U = 1 eV on Cr)", "starting_structure": "a calculated one from the Alexandria database"}, "values": {"infrared_active_lines": 8, "strongest_line_cm-1": 459, "its_intensity_km_per_mol": 1469, "total_intensity_km_per_mol": 3667, "highest_polar_longitudinal_frequency_cm-1": 631, "lines": [{"frequency_cm-1": 118, "symmetry": "Au (∥ c)", "relative_intensity": 5, "raman_active": false, "kinetic_energy": "F 64%, Bi 30%"}, {"frequency_cm-1": 122, "symmetry": "Eg", "relative_intensity": null, "raman_active": true, "kinetic_energy": "F 100%", "motion": "turns CrF₆ groups"}, {"frequency_cm-1": 124, "symmetry": "Eu (⊥ c)", "relative_intensity": 12, "raman_active": false, "kinetic_energy": "F 60%, Bi 31%"}, {"frequency_cm-1": 180, "symmetry": "Eu (⊥ c)", "relative_intensity": 9, "raman_active": false, "kinetic_energy": "F 81%", "motion": "bends CrF₆ groups"}, {"frequency_cm-1": 213, "symmetry": "Ag", "relative_intensity": null, "raman_active": true, "kinetic_energy": "F 100%", "motion": "turns CrF₆ groups"}, {"frequency_cm-1": 229, "symmetry": "Au (∥ c)", "relative_intensity": 22, "raman_active": false, "kinetic_energy": "F 91%", "motion": "bends CrF₆ groups"}, {"frequency_cm-1": 257, "symmetry": "Ag", "relative_intensity": null, "raman_active": true, "kinetic_energy": "F 100%", "motion": "bends CrF₆ groups"}, {"frequency_cm-1": 274, "symmetry": "Au (∥ c)", "relative_intensity": 8, "raman_active": false, "kinetic_energy": "F 69%, Cr 24%", "motion": "bends CrF₆ groups"}, {"frequency_cm-1": 281, "symmetry": "Eg", "relative_intensity": null, "raman_active": true, "kinetic_energy": "F 100%", "motion": "bends CrF₆ groups"}, {"frequency_cm-1": 290, "symmetry": "Eu (⊥ c)", "relative_intensity": 34, "raman_active": false, "kinetic_energy": "F 84%", "motion": "bends CrF₆ groups"}, {"frequency_cm-1": 459, "symmetry": "Eu (⊥ c)", "relative_intensity": 100, "raman_active": false, "kinetic_energy": "Cr 55%, F 45%", "motion": "stretches Cr–F antisymmetrically"}, {"frequency_cm-1": 464, "symmetry": "Eg", "relative_intensity": null, "raman_active": true, "kinetic_energy": "F 100%", "motion": "stretches Cr–F antisymmetrically"}, {"frequency_cm-1": 468, "symmetry": "Au (∥ c)", "relative_intensity": 59, "raman_active": false, "kinetic_energy": "Cr 55%, F 45%", "motion": "stretches Cr–F antisymmetrically"}, {"frequency_cm-1": 576, "symmetry": "Ag", "relative_intensity": null, "raman_active": true, "kinetic_energy": "F 100%", "motion": "stretches Cr–F symmetrically"}]}, "ground_state": {"method": "r²SCAN+U", "program": "dft", "energy_above_hull_meV_per_atom": 43, "magnetic_order": "ferromagnetic", "kind_of_order_is_decided_in_this_method": false}, "notes_on_the_results": {"notes": ["The Born charges, as means over directions and each element's atoms, are 4.43 for Bi, 3.56 for Cr and −1.33 for F. A line's dipole needn't follow from the mean Born charges, since their principal values run from −2.81 to −0.52 for F.", "The remaining notes are on the crystal's structure and ground state.", "The magnetic order is undecided, since the lowest states are too close to rank with confidence.", "The gap depends on the order: in r²SCAN+U and on the same k-points, another state, with opposed spins and no net moment, has a gap that is 0.11 eV wider."]}, "run_times": {"this_property": ["r²SCAN+U finite-difference Γ-point phonons with their ground state (8 atoms, 98 k-points, spin-polarised): 26 s on 16 vCPUs (AMD EPYC).", "r²SCAN+U single point with Berry-phase polarisation, 9 runs (8 atoms, 5×5×5 k-mesh, spin-polarised): 11 to 52 s each on 4 vCPUs, summing to 4.5 min.", "HSE06 single point (8 atoms, 25 k-points, spin-polarised): 6 s on 16 vCPUs (AMD EPYC).", "HSE06 DFPT permittivity and Born charges with their ground state (8 atoms, 25 k-points, further k-points of its own for the field's response, spin-polarised): 80 s on 16 vCPUs (Intel Xeon).", "Together these used 48 vCPU-minutes."]}}